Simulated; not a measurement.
{"property": "core-level binding energies and their shifts (XPS)", "surface": "bare β-Si₃N₄(0001)", "species": "Ti(OiPr)4 (tetraisopropoxotitanium), adsorbed whole. Its Ti is bonded to 1 N of the surface; 2 of its O are each bonded to 1 Si of the surface.", "structure_from": "r²SCAN+rVV10 in our DFT code relaxed it, after a search with a learned potential. It's the lowest structure found in which the adsorbate stays whole, and its reactions, which may lead lower, weren't searched for. In that functional it lies at -6.26 eV from the clean slab and the free adsorbate.", "series": ["Core levels after adsorption of Ti(OiPr)4 on β-Si₃N₄(0001), changing how the surface is ended"], "slab": "The slab was cut from the bulk crystal, with five atomic planes. Its lowest layers are held at the bulk's places, and their cut bonds are capped with H. Its top was annealed with the learned potential PET-MAD-S 1.6, and r²SCAN+rVV10 then chose among several forms. Here its cell has 45 Si, 60 N, 46 H, Ti, 12 C and 4 O in all, on 1.50 nm², which makes 0.67 of the added species per nm². This is the cleaved face, whose threefold Si and twofold N atoms have states in the gap. The crystal's own narrow channels run straight through the slab, to its held back. The clean face is metastable, as a rearranged form of a slab of 123 atoms lies about 1.5 eV lower in r²SCAN+rVV10.", "definition": "A binding energy is the energy that takes one electron out of that atom's core shell, with the other electrons relaxed and the nuclei held, as in the main line of an X-ray photoelectron spectrum (XPS). It counts from the clean face's vacuum level, with the substrate's own lines held where they are on the clean face, as spectra are aligned in practice. A measured spectrum counts from the sample's Fermi level, and so lies several eV lower, so it's the distances between the lines here, the substrate's included, that compare with one. A shift is this line less the other, so that a positive one is a higher binding energy. Its initial-state part is the change in the depth of the shell's Kohn–Sham level without a hole, and its final-state part is the rest, which is negative where the hole is better screened. Satellites, multiplets and vibrations are left out.", "method": "Plane-wave PAW DFT in VASP 6.6.1, in r²SCAN, HSE06 and PBEsol, all on that one structure, with a cutoff of 450 eV, real-space projectors, Gaussian smearing of 0.05 eV, the Γ point, and the Coulomb kernel cut off across the vacuum. The PAW files are Si_GW, N_GW, H, Ti_sv, C and O. Each energy is the difference of two self-consistent total energies, with and without the hole (ΔSCF). The hole is spherical and has no spin, and the rest of the core is frozen. The runs have no spin. The electron leaves the slab. Our own classical correction turns the thin slab, with a hole in every cell, into a thick solid with one hole. It treats the hole as a charge in a layered dielectric (after Komsa and Pasquarello, Phys. Rev. Lett. 110, 095505, 2013), whose permittivity is the slab's own answer to a field in r²SCAN. With a hole the bands' fillings are held, with few or no empty bands, so VASP's warnings of too few bands and of their order are expected. The energy is minimised until a step gains under 3 meV, or for at most 16 steps (twice, if those still gain over 30), in PBEsol from the ground state's orbitals, and then in each other functional from the last one's. That aims at the state which grows out of the ground state, though where the hole pulls an empty level down, electrons can drift into it. Charges are Bader's, from critic2, and count the hole's own. They're only a rough guide to a shift, since a hole makes its atom's basin swell, and the border between two atoms of one element moves easily. So a species' gain of Bader electrons overstates what the hole draws from the slab, most of all where its atom is bonded to the surface. A bond here is a distance within about 0.4 Å of the sum of two covalent radii.", "scale": "The calculation gives only differences, so each functional is made to match one measured line of each element, which no shift depends on: Ti 2p3/2 at 453.8 eV from the Fermi level in titanium (as given by the X-Ray Data Booklet), with HSE06 made to match r²SCAN on TiCl4 gas instead; O 1s at 539.9 eV in H2O gas (as given by Ozaki et al., 2016); C 1s at 290.84 eV in CH4 gas (as given by Wang and Chong, 2025); Si 2p3/2 at 107.1 eV in SiH4 gas (our estimate from the 107.3 eV that Ozaki et al., 2016 give for Si 2p, which we take for the doublet's centre); N 1s at 405.52 eV in NH3 gas (as given by Jana and Herbert, 2023). ", "known_errors": "Our lab check was on OH, water and small molecules on oxides, half of them on TiO₂. r²SCAN missed 14 measured shifts between two lines of one element in one sample by 0.30 eV on average, or 11% of their mean size (HSE06 by 0.31 eV and PBEsol by 0.29 eV), and by 1.1 at most, and had the right sign in 14 of the 14 of 0.2 eV or more. It missed 4 distances between lines of unlike elements by 0.34 eV on average, or 0.16% (HSE06 by 0.26 eV and PBEsol by 0.53 eV), and by 0.5 at most. That met our own marks. It had no case like this one, with such a species on this sort of substrate, so these values' errors may be larger. A transition metal's own line in a compound is less sure: r²SCAN missed 6 measured shifts of Ti, Cr, Fe and Co between gases by 0.45 eV on average, or 18% (HSE06 by 0.30 eV). The scale of Ti is set in a metallic crystal, and carries over to other materials less well. On such scales r²SCAN's binding energies of gases were off from measurements by -0.1 to +0.1 eV for Sn, -1.2 to -0.3 eV for Ti, -1.1 to -0.3 eV for Cr, +0.3 to +0.4 eV for Fe and +0.2 to +0.9 eV for Co (at most 0.3%), and no other element was tested. A distance between such a line and another element's has that error too, and shifts between like compounds should be surer. On the molecules by which we chose the PAW files, r²SCAN's shifts differed on average from those of all-electron PySCF, whose whole core relaxes, by 0.09 eV for Ti (3%; 3 molecules; 0.10 eV in the final-state part alone), 0.03 eV for O (2%; 8 molecules; 0.05 eV in the final-state part alone), 0.05 eV for C (1%; 10 molecules; 0.03 eV in the final-state part alone), 0.18 eV for Si (7%; 6 molecules; 0.11 eV in the final-state part alone) and 0.04 eV for N (1%; 8 molecules; 0.02 eV in the final-state part alone). In tests on a few insulators and semiconductors, a line moved by 0.03 eV on average and 0.16 at most with the holes twice as far apart, at the same coverage (21 holes, in PBEsol); by 0.03 eV on average and 0.10 at most with a thicker slab (9 holes, in PBEsol); by 0.01 eV on average and 0.08 at most with a finer k-mesh (15 holes, in PBEsol); by 0.03 eV on average and 0.13 at most with a cutoff of 600 eV and exact projectors (9 holes, in r²SCAN). Between our thin slabs of one compound, the distance of the substrate's own lines from each other varies by up to about 0.4 eV (0.7 in SrTiO₃). No shift of a surface species from a free molecule was checked against measurements, and such a one also has the error of the face's vacuum level. The lines are for this coverage, and include the field of the species in the other cells. In three PBEsol tests outside metals, a quarter of the coverage moved a line by 0.14 to 0.37 eV, or 14 to 27% of the species' change to the vacuum level. A line also depends on its structure: bonds 0.02 Å shorter moved one molecule's Hf 4f by 0.22 eV.", "substrate": {"about": "Its own lines are of a hole on one atom near the clean slab's middle, which is only 3 Å under its outermost atoms, moved by their initial-state shifts to the mean of that element's atoms there.", "binding_energy_eV": {"Si 2p3/2": {"r²SCAN": 106.81, "HSE06": 106.81, "PBEsol": 106.73}, "N 1s": {"r²SCAN": 402.64, "HSE06": 402.66, "PBEsol": 402.81}}, "standard_deviation_of_those_atoms'_levels_in_r²SCAN_eV": {"Si": 0.15, "N": 0.25}, "electronic_permittivity_in_the_slab's_middle_in_r²SCAN": 4.3, "change_of_the_vacuum_level_from_the_clean_face's_in_r²SCAN_eV": -1.58}, "lines": [{"line": "Ti 2p3/2", "atom": "Ti1", "which_is": "Ti in Ti(OiPr)4, bonded to 4 O, and to N of the surface", "atoms_like_it_with_itself": 1, "bond_lengths_ang": {"O": [1.78, 1.8, 2.06, 2.07], "surface N": [1.99]}, "height_over_the_clean_face's_outermost_heavy_atom_ang": 1.6, "doubt": "Its energy was slow to settle, probably as electrons drifted into a level that the hole pulls down. So every functional's value may include some or all of that transfer, and a measured line may be split, or lie higher. ", "binding_energy_eV": {"r²SCAN": 463.05, "HSE06": 463.36, "PBEsol": 462.76}, "shifts": [{"from": "free Ti(OiPr)4's Ti bonded to 4 O", "eV": {"r²SCAN": 0.75, "HSE06": 0.88, "PBEsol": 0.79}, "initial-state_part_in_r²SCAN_eV": 2.46, "final-state_part_in_r²SCAN_eV": -1.71}], "in_r²SCAN": {"bader_charge_without_and_with_the_hole_e": [2.22, 1.95], "species'_gain_of_bader_electrons_with_the_hole": 0.63, "correction_for_the_hole's_images_already_included_eV": 2.09}}, {"line": "O 1s", "atom": "O2", "which_is": "O in Ti(OiPr)4, bonded to C and Ti, and to Si of the surface", "atoms_like_it_with_itself": 2, "bond_lengths_ang": {"C": [1.5], "Ti": [2.06], "surface Si": [1.73]}, "height_over_the_clean_face's_outermost_heavy_atom_ang": 1.2, "binding_energy_eV": {"r²SCAN": 538.36, "HSE06": 538.38, "PBEsol": 538.42}, "shifts": [{"from": "free Ti(OiPr)4's O bonded to C and Ti", "eV": {"r²SCAN": 2.04, "HSE06": 2.05, "PBEsol": 1.99}, "initial-state_part_in_r²SCAN_eV": 2.84, "final-state_part_in_r²SCAN_eV": -0.8}], "in_r²SCAN": {"bader_charge_without_and_with_the_hole_e": [-1.35, -0.81], "species'_gain_of_bader_electrons_with_the_hole": 0.19, "correction_for_the_hole's_images_already_included_eV": 2.15}}, {"line": "C 1s", "atom": "C3", "which_is": "C in Ti(OiPr)4, bonded to H, O and 2 C", "atoms_like_it_with_itself": 4, "bond_lengths_ang": {"H": [1.09], "O": [1.43], "C": [1.52, 1.52]}, "height_over_the_clean_face's_outermost_heavy_atom_ang": 3.0, "binding_energy_eV": {"r²SCAN": 292.42, "HSE06": 292.47, "PBEsol": 292.41}, "shifts": [{"from": "free Ti(OiPr)4's C bonded to H, O and 2 C", "eV": {"r²SCAN": 0.67, "HSE06": 0.65, "PBEsol": 0.63}, "initial-state_part_in_r²SCAN_eV": 1.73, "final-state_part_in_r²SCAN_eV": -1.06}], "in_r²SCAN": {"bader_charge_without_and_with_the_hole_e": [0.51, -0.56], "species'_gain_of_bader_electrons_with_the_hole": 0.19, "range_of_the_like_atoms'_initial-state_shifts_from_this_one_eV": [-0.15, 0.08], "correction_for_the_hole's_images_already_included_eV": 2.32}}, {"line": "O 1s", "atom": "O4", "which_is": "O in Ti(OiPr)4, bonded to C and Ti", "atoms_like_it_with_itself": 2, "bond_lengths_ang": {"C": [1.41], "Ti": [1.8]}, "height_over_the_clean_face's_outermost_heavy_atom_ang": 2.4, "binding_energy_eV": {"r²SCAN": 537.07, "HSE06": 537.05, "PBEsol": 537.18}, "shifts": [{"from": "free Ti(OiPr)4's O bonded to C and Ti", "eV": {"r²SCAN": 0.75, "HSE06": 0.71, "PBEsol": 0.74}, "initial-state_part_in_r²SCAN_eV": 1.9, "final-state_part_in_r²SCAN_eV": -1.15}], "in_r²SCAN": {"bader_charge_without_and_with_the_hole_e": [-1.14, -0.7], "species'_gain_of_bader_electrons_with_the_hole": 0.26, "range_of_the_like_atoms'_initial-state_shifts_from_this_one_eV": [0.0, 0.3], "correction_for_the_hole's_images_already_included_eV": 2.23}}, {"line": "C 1s", "atom": "C5", "which_is": "C in Ti(OiPr)4, bonded to 3 H and C", "atoms_like_it_with_itself": 7, "bond_lengths_ang": {"H": [1.09, 1.09, 1.1], "C": [1.52]}, "height_over_the_clean_face's_outermost_heavy_atom_ang": 2.0, "binding_energy_eV": {"r²SCAN": 290.52, "HSE06": 290.53, "PBEsol": 290.48}, "shifts": [{"from": "free Ti(OiPr)4's C bonded to 3 H and C", "eV": {"r²SCAN": 0.37, "HSE06": 0.36, "PBEsol": 0.32}, "initial-state_part_in_r²SCAN_eV": 1.68, "final-state_part_in_r²SCAN_eV": -1.31}], "in_r²SCAN": {"bader_charge_without_and_with_the_hole_e": [-0.03, -1.14], "species'_gain_of_bader_electrons_with_the_hole": 0.13, "range_of_the_like_atoms'_initial-state_shifts_from_this_one_eV": [-0.43, 0.05], "correction_for_the_hole's_images_already_included_eV": 2.22}}, {"line": "C 1s", "atom": "C6", "which_is": "C in Ti(OiPr)4, bonded to 3 H and C", "atoms_like_it_with_itself": 1, "bond_lengths_ang": {"H": [1.09, 1.09, 1.13], "C": [1.52]}, "height_over_the_clean_face's_outermost_heavy_atom_ang": 1.8, "binding_energy_eV": {"r²SCAN": 290.75, "HSE06": 290.78, "PBEsol": 290.72}, "shifts": [{"from": "free Ti(OiPr)4's C bonded to 3 H and C", "eV": {"r²SCAN": 0.6, "HSE06": 0.6, "PBEsol": 0.56}, "initial-state_part_in_r²SCAN_eV": 2.25, "final-state_part_in_r²SCAN_eV": -1.65}], "in_r²SCAN": {"bader_charge_without_and_with_the_hole_e": [-0.16, -1.19], "species'_gain_of_bader_electrons_with_the_hole": 0.2, "correction_for_the_hole's_images_already_included_eV": 2.16}}, {"line": "Si 2p3/2", "atom": "Si7", "which_is": "surface Si bonded to 3 N, and to O of the species", "atoms_like_it_with_itself": 1, "bond_lengths_ang": {"N": [1.63, 1.75, 1.79], "species O": [1.73]}, "height_over_the_clean_face's_outermost_heavy_atom_ang": -0.2, "binding_energy_eV": {"r²SCAN": 107.08, "HSE06": 107.12, "PBEsol": 106.98}, "shifts": [{"from": "the substrate's own line", "eV": {"r²SCAN": 0.27, "HSE06": 0.31, "PBEsol": 0.25}, "initial-state_part_in_r²SCAN_eV": 0.23, "final-state_part_in_r²SCAN_eV": 0.04}], "in_r²SCAN": {"bader_charge_without_and_with_the_hole_e": [3.08, 3.04], "correction_for_the_hole's_images_already_included_eV": 2.01}}, {"line": "Si 2p3/2", "atom": "Si8", "which_is": "surface Si bonded to 3 N, and to O of the species", "atoms_like_it_with_itself": 1, "bond_lengths_ang": {"N": [1.7, 1.71, 1.77], "species O": [1.68]}, "height_over_the_clean_face's_outermost_heavy_atom_ang": -0.3, "binding_energy_eV": {"r²SCAN": 107.65, "HSE06": 107.7, "PBEsol": 107.51}, "shifts": [{"from": "the substrate's own line", "eV": {"r²SCAN": 0.84, "HSE06": 0.88, "PBEsol": 0.78}, "initial-state_part_in_r²SCAN_eV": 0.82, "final-state_part_in_r²SCAN_eV": 0.02}], "in_r²SCAN": {"bader_charge_without_and_with_the_hole_e": [3.09, 3.08], "correction_for_the_hole's_images_already_included_eV": 2.03}}, {"line": "N 1s", "atom": "N9", "which_is": "surface N bonded to 2 Si, and to Ti of the species", "atoms_like_it_with_itself": 1, "bond_lengths_ang": {"Si": [1.7, 1.75], "species Ti": [1.99]}, "height_over_the_clean_face's_outermost_heavy_atom_ang": -0.2, "binding_energy_eV": {"r²SCAN": 402.47, "HSE06": 402.54, "PBEsol": 402.65}, "shifts": [{"from": "the substrate's own line", "eV": {"r²SCAN": -0.17, "HSE06": -0.12, "PBEsol": -0.16}, "initial-state_part_in_r²SCAN_eV": 0.17, "final-state_part_in_r²SCAN_eV": -0.34}], "in_r²SCAN": {"bader_charge_without_and_with_the_hole_e": [-2.07, -1.61], "correction_for_the_hole's_images_already_included_eV": 2.06}}], "agreement_of_the_functionals": {"shifts_whose_sign_they_agree_on": 9, "shifts_whose_sign_they_disagree_on": 0, "their_mean_span": "0.06 eV, or 9% of the shifts' mean size"}, "clean_face's_top_atoms'_binding_energies_in_r²SCAN_eV": ["N bonded to 3 Si, 0.0 Å deep: 404.16", "Si bonded to 3 N, 0.5 Å deep: 107.24", "N bonded to 2 Si, 0.2 Å deep: 401.74", "Si bonded to 4 N, 1.6 Å deep: 106.64", "N bonded to 3 Si, 1.7 Å deep: 402.12", "N bonded to 3 Si, 1.7 Å deep: 402.98"], "structure": {"about": "In Å, with z along the outward normal. The atoms with lines are numbered, and the rest of the species and the slab's nearest atoms follow.", "cell_ang": [[13.158, 0.0, 0.0], [-6.579, 11.395, 0.0], [0.0, 0.0, 23.0]], "atoms": ["Ti1 0.00 0.00 0.00", "O2 -2.00 -0.22 -0.40", "C3 0.67 2.57 1.39", "O4 0.01 -1.58 0.86", "C5 0.02 3.57 0.46", "C6 0.34 -3.87 0.18", "Si7 -2.39 -1.19 -1.79", "Si8 1.82 0.88 -1.85", "N9 0.12 0.88 -1.78", "C -0.42 -2.90 1.07", "C -0.25 -3.26 2.54", "H 0.02 -3.50 -0.84", "H 1.40 -3.84 0.42", "H -0.03 -4.89 0.24", "H -1.48 -2.96 0.78", "H 0.80 -3.23 2.82", "H -0.80 -2.56 3.17", "H -0.63 -4.27 2.73", "C 3.73 0.88 1.22", "C 3.27 -0.28 0.37", "C 3.04 -1.50 1.20", "O 2.04 0.10 -0.38", "H 3.84 1.80 0.65", "H 3.05 1.05 2.06", "H 4.72 0.64 1.62", "H 4.00 -0.48 -0.42", "H 2.74 -2.33 0.56", "H 3.98 -1.76 1.68", "H 2.29 -1.33 1.98", "C 0.58 2.98 2.85", "O 0.09 1.27 1.25", "H 1.06 3.95 3.00", "H -0.47 3.07 3.15", "H 1.06 2.24 3.49", "H 1.72 2.47 1.11", "H -0.99 3.85 0.75", "H -0.09 3.14 -0.54", "H 0.62 4.49 0.42", "C -2.88 1.69 0.92", "C -2.98 0.20 0.66", "C -2.80 -0.63 1.91", "H -3.85 2.03 1.30", "H -2.69 2.23 0.00", "H -2.12 1.92 1.66", "H -3.95 -0.02 0.23", "H -3.56 -0.31 2.63", "H -2.95 -1.69 1.70", "H -1.82 -0.48 2.36", "N -1.65 -2.64 -1.80", "N 2.32 0.09 -3.27", "Si -0.90 1.06 -3.20", "N -2.00 -0.28 -3.24", "N 2.49 2.51 -1.62", "N -4.16 -1.32 -1.61", "Si 1.56 -3.67 -1.97", "N 4.91 1.10 -1.83", "N 2.46 -2.36 -1.83", "Si 1.65 3.95 -2.05", "N -4.21 1.51 -1.82", "N 0.47 -3.80 -3.28", "Si -4.96 0.12 -2.09", "N 2.44 -5.14 -1.58", "N 0.01 -6.57 -1.79", "Si -1.27 -3.50 -3.19", "N -1.69 4.88 -1.79", "Si 4.15 2.49 -2.08", "N 0.50 3.78 -3.28", "Si 1.77 0.87 -4.73", "Si -2.38 -1.12 -4.71", "N 0.04 1.04 -4.70", "N -1.91 2.47 -3.16", "N 2.42 5.33 -1.78"]}, "run_times": ["the ground state of a slab in VASP, in PBEsol and then r²SCAN and then HSE06, with its answer to a field (168 atoms): 1,578 s on 16 vCPUs (Intel Xeon).", "a core hole of a slab in VASP, in PBEsol and then r²SCAN and then HSE06, 9 runs (168 atoms): 979 to 1,537 s each on 16 vCPUs (AMD EPYC, Intel Xeon).", "a core hole of a slab in VASP, in r²SCAN and then HSE06 (168 atoms): 1,181 s on 16 vCPUs (Intel Xeon)."]}